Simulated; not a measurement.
{"fragment": "SiCl2CH3", "formula": "SiCH3Cl2", "face": "δ-Ni₂Si(100)", "about": "Part of a network of reactions for the thermal atomic layer deposition of Ni2Si on itself. The slab was cut from the crystal at rev-vdW-DF2's lattice (a = 5.016, b = 3.715, c = 7.040 Å), and is 6.9 Å thick, with its lowest 44% of atoms held and Ni outermost. In rev-vdW-DF2 it had the lowest surface energy, by only 1 to 3%, of 57 endings of 9 low-index faces that aren't polar, each in its smallest cell, at chemical potentials midway between those of the film's equilibria with its two neighbouring solids. In rev-vdW-DF2's tests of this slab with Cl, CO and an adatom, a finer k-mesh than the energies' moved an energy of adsorption by up to 0.007 eV (0.5%), a wider cell (where the site was the same) by 0.009 eV (0.7%), and more held layers by 0.07 eV (5.0%), where the percentages are of those energies' mean size. The film is taken to be this form of the crystal, though it may grow in another, or be amorphous.", "method": "Plane-wave PAW DFT. rev-vdW-DF2 made the structures and vibrations, from starts that learned potentials proposed, and r²SCAN+rVV10, optB88-vdW and RPBE are single points on those structures. optB88-vdW is close kin to rev-vdW-DF2, so their agreement shows little, and RPBE has no dispersion, so it binds large fragments too weakly. A star marks what is adsorbed. Each fragment is alone in its cell on a clean face, where a film that grows is crowded and rough. Energies are electronic, with no zero-point energy unless they say so. The slab is Ni48Si24, with its lowest 32 atoms held, in a cell of 1.05 nm² by 25 Å, with a dipole correction. Its k-mesh is 2×2 shifted for structures and 3×3 for energies, which are extrapolated from a Gaussian smearing of 0.2 eV. Each energy had a search for lower electronic states. rev-vdW-DF2's also tested for a magnet, and the other methods have spin only where it found one. Free molecules and solids were relaxed in rev-vdW-DF2 too, in cells and meshes of their own, and each method has one cutoff for them and the slab. Atoms count as bonded within 1.22 times the sum of their covalent radii plus 0.1 Å, and hollows of different stacking aren't told apart. Wavenumbers are with the slab held still, so by the reduced mass the stretch of a bond to one of its atoms is too low, by up to about half where that atom is much the lighter.", "search": "The learned potential PET-MAD relaxed 112 starts, which were made by docking it at random sites. It then tried 64 changes to the lowest. Another learned potential relaxed 144 more starts. DFT relaxed 5 of the proposed structures.", "known_errors": ["Against 9 binding energies of H, O and small molecules on Ru, Rh and Ir, derived from measurements, the mean absolute error was 0.33 eV (29% of the mean size) in rev-vdW-DF2, 0.49 (43%) in r²SCAN+rVV10, 0.33 (29%) in optB88-vdW and 0.29 (25%) in RPBE. In rev-vdW-DF2, all of them were too strong. RPBE's error is mostly that of NH₃ and two alkanes, which it binds too weakly or not at all. In rev-vdW-DF2, 7 differences between them of over 0.2 eV (0.61 on average) were 25% off, and 100% had the right sign. So rev-vdW-DF2 missed our pass mark (0.2 eV and 25%, with differences under 50% off and 85% right in sign). Trends between faces are barely tested. No measured case had a halogen, a precursor or a large ligand, or was on Mo or a compound.", "A random 75 early fragments were searched again, about three times as hard and from another seed. In rev-vdW-DF2 that found a state over 0.1 eV lower (3% of a mean formation energy) in 6 of them, by at most 0.8 eV. The larger ones among them had had about 50 to 65 starts on PET-MAD, where later ones have 112."], "first_starts_that_became_something_else_on_PET-MAD": {"SiCH3* + 2 Cl*": 4, "SiClCH3* + Cl*": 1}, "formation_energy_eV": {"reaction": "CH4(g) + SiH4(g) + 2 HCl(g) → SiCl2CH3* + 3.5 H2(g)", "rev-vdW-DF2": -3.12, "r²SCAN+rVV10": -3.45, "optB88-vdW": -3.03, "RPBE": -1.77, "range": "1.68 eV, 59% of their mean size (0.42 eV without RPBE)", "signs": "agree"}, "in_rev-vdW-DF2": {"bonded": "Si to 3 Ni; Cl to 1 Ni (×2)", "bonds_to_the_slab_Å": {"Si5–Ni(s)": [2.32, 2.32, 2.67], "Cl6–Ni(s)": [2.28], "Cl7–Ni(s)": [2.28]}, "own_bonds_Å": {"C1–H2": 1.1, "C1–H3": 1.1, "C1–H4": 1.1, "C1–Si5": 1.87, "Si5–Cl6": 2.24, "Si5–Cl7": 2.24}, "bader_charge_e": -0.04, "bader_charges_e": {"C1": -0.72, "H2": 0.04, "H3": 0.03, "H4": 0.03, "Si5": 1.81, "Cl6": -0.62, "Cl7": -0.62}, "work_function_eV": {"clean": 4.95, "with_it": 4.87}, "d_band_centre_of_the_bonded_atoms_when_clean_eV": -1.52, "largest_move_of_a_slab_atom_Å": 0.34, "wavenumbers_cm-1": "50 57 74 101 144 175 187 197 203 264 321 361 688 777 780 1232 1385 1387 2942 3023 3038", "poses_and_their_eV_above_it_on_the_structures_mesh": [["Si to 3 Ni; Cl to 1 Ni (×2)", 0.0], ["Si to 2 Ni; Cl to 1 Ni", 0.05], ["Si to 2 Ni and 1 Si; Cl to 1 Ni (×2)", 0.06], ["Si to 2 Ni; Cl to 1 Ni (×2)", 0.1], ["C to 1 Ni; Si to 3 Ni; Cl to 1 Ni", 0.3]], "structure_Å": "C1 0.00 0.00 2.33; H2 0.16 0.20 3.40; H3 0.25 -1.05 2.11; H4 -1.06 0.16 2.08; Si5 1.09 1.16 1.34; Cl6 3.06 0.84 2.35; Cl7 0.66 3.11 2.35; Ni(s) 1.01 1.07 -1.34; Ni(s) 2.96 0.59 0.09; Ni(s) 0.42 2.99 0.09"}, "run_times": ["a search for a fragment's poses with the learned potential PET-MAD (79 atoms): 407 s on 16 vCPUs (AMD EPYC).", "relaxations with a learned potential, and not DFT (79 atoms): 25 s on one shared H100.", "rev-vdW-DF2 relaxation of a slab, 6 runs (72 to 79 atoms): 23 to 325 s each on 16 vCPUs (AMD EPYC, Intel Xeon).", "rev-vdW-DF2 single point on a slab, with a search for lower electronic states, 4 runs (72 to 79 atoms): 17 to 380 s each on 16 vCPUs (AMD EPYC, Intel Xeon).", "r²SCAN+rVV10 single point on a slab, with a search for lower electronic states, 2 runs (72 to 79 atoms): 100 to 430 s each on 16 vCPUs (AMD EPYC, Intel Xeon).", "optB88-vdW single point on a slab, with a search for lower electronic states, 2 runs (72 to 79 atoms): 37 to 53 s each on 16 vCPUs (AMD EPYC).", "RPBE single point on a slab, with a search for lower electronic states, 2 runs (72 to 79 atoms): 30 to 111 s each on 16 vCPUs (AMD EPYC, Intel Xeon).", "rev-vdW-DF2 force constants of an adsorbate by finite differences in the DFT code, 2 runs (79 atoms): 348 to 683 s each on 16 vCPUs (AMD EPYC, Intel Xeon)."]}